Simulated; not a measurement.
{"step": "OH* → H* + O*", "face": "CoAl(110)", "about": "Part of a network of reactions for the thermal atomic layer deposition of CoAl on itself. The slab was cut from the crystal at rev-vdW-DF2's lattice (a = 2.839 Å), and is 6.2 Å thick, with its lowest 50% of atoms held and Al and Co outermost. It's the face that NiAl and RhAl have lowest in rev-vdW-DF2, and its surface energy is 5% above that of CoAl's own lowest, (210), at the middle of the film's range of chemical potentials. In rev-vdW-DF2's tests of this slab with Cl, CO and an adatom, a finer k-mesh than the energies' moved an energy of adsorption by up to 0.02 eV (0.8%), a wider cell (where the site was the same) by 0.006 eV (0.3%), and more held layers by 0.04 eV (1.9%), where the percentages are of those energies' mean size. The clean slab has no moment in rev-vdW-DF2, but r²SCAN+rVV10 has a magnetic state that is 41 meV an atom lower, which isn't used.", "method": "Plane-wave PAW DFT in our DFT code. rev-vdW-DF2 made the structures and vibrations, from starts that learned potentials proposed, and r²SCAN+rVV10, optB88-vdW and RPBE are single points on those structures. optB88-vdW is close kin to rev-vdW-DF2, so their agreement shows little, and RPBE has no dispersion, so it binds large fragments too weakly. A star marks what is adsorbed. Each fragment is alone in its cell on a clean face, where a film that grows is crowded and rough. Energies are electronic, with no zero-point energy unless they say so. The slab is Al32Co32, with its lowest 32 atoms held, in a cell of 0.91 nm² by 22.5 Å, with a dipole correction. Its k-mesh is 2×2 shifted for structures and 3×3 shifted for energies, which are extrapolated from a Gaussian smearing of 0.2 eV. Each energy had a search for lower electronic states. rev-vdW-DF2's also tested for a magnet, and the other methods have spin only where it found one. Wavenumbers are with the slab held still, so by the reduced mass the stretch of a bond to one of its atoms is too low, by up to about half where that atom is much the lighter. Reactants and products are each at their lowest found, and apart, from runs that aren't among those timed here. Atoms count as bonded within 1.22 times the sum of their covalent radii plus 0.1 Å, and hollows of different stacking aren't told apart.", "search": "The learned potential PET-MAD began 18 scans and 40 guesses with the bonds half made, and refined the lowest, which it also tried at 24 other places. Another learned potential climbed from 32 copies of the lowest tops. DFT tried 3 of the lowest paths, and a lower one may exist. Moves between sites and conformers are taken to be faster than the step. One calculator jumped between all these structures, which is the likely cause of any warning on its trajectory's energy.", "known_errors": ["Against 15 barriers of small molecules on Ru, Rh, Ir and NiAl, derived from measurements (three are those of functionals that match molecular beams, one of them RPBE), the mean absolute error was 0.41 eV (46% of the mean size) in rev-vdW-DF2, 0.50 (55%) in r²SCAN+rVV10, 0.35 (39%) in optB88-vdW and 0.16 (18%) in RPBE. On average rev-vdW-DF2 put the 7 from the gas 0.56 eV (77%) too low, the 5 splittings on the surface 0.29 eV (31%) too low and the 3 recombinations 0.28 eV (22%) too high. In rev-vdW-DF2, 29 differences between them of over 0.2 eV (0.87 on average) were 58% off, and 86% had the right sign. So rev-vdW-DF2 missed our pass mark (0.2 eV and 25%, with differences under 50% off and 85% right in sign). RPBE met it. Trends between faces are barely tested. No measured case had a halogen, a precursor or a large ligand, or was on Mo or a silicide.", "A random 162 steps were searched again on PET-MAD alone, about three times as hard and from another seed. In rev-vdW-DF2 its top was over 0.1 eV lower (about 14% of a typical barrier) in 24, and that much higher in 11. Only 10 of the lower ones were converged saddles that lead to the products, and those were at most 0.5 eV lower.", "As a test of the program alone, VASP made r²SCAN+rVV10 single points on the same structures for 1099 steps of smaller fragments without spin. Its barriers differed from our DFT code's by a mean 0.004 eV (0.6% of their mean size), and by at most 0.03."], "outcome": "The top is a saddle that was converged on DFT's forces, with a negative curvature along its mode. DFT relaxations from its two sides gave the structures before and after it. Those could stop at 0.05 eV/Å, so either may be a shelf and no true minimum.", "top_above_the_reactants_eV": {"rev-vdW-DF2": 0.8, "r²SCAN+rVV10": 0.97, "optB88-vdW": 0.8, "RPBE": 0.81, "range": "0.17 eV, 20% of their mean size (0.17 eV without RPBE)"}, "reaction_energy_eV": {"rev-vdW-DF2": -0.64, "r²SCAN+rVV10": -0.6, "optB88-vdW": -0.68, "RPBE": -0.61, "range": "0.08 eV, 13% of their mean size (0.08 eV without RPBE)", "signs": "agree"}, "rates": {"about": "By transition-state theory, at kT/h over the highest in free energy of the top and the two sides, with no tunnelling, diffusion or count of equivalent paths. Where two fragments meet, a constant is per site, and is to be multiplied by both coverages. The adsorbate's atoms vibrate harmonically on a rigid slab, with imaginary modes and those under 50 cm⁻¹ raised to that, which understates the entropy of what is loosely bound.", "°C": [200, 300, 400], "forward": {"rev-vdW-DF2_zero_point_change_to_the_top_eV": -0.16, "rev-vdW-DF2_prefactor_over_the_top_at_300_°C_per_s": "8.0e+12", "log10_rate_constant_per_s": {"rev-vdW-DF2": [6.0, 7.3, 8.2], "r²SCAN+rVV10": [4.2, 5.8, 6.9], "optB88-vdW": [6.0, 7.3, 8.2], "RPBE": [5.9, 7.2, 8.1], "range": [1.8, 1.5, 1.3], "range_without_RPBE": [1.8, 1.5, 1.3]}}, "backward": {"rev-vdW-DF2_zero_point_change_to_the_top_eV": -0.03, "rev-vdW-DF2_prefactor_over_the_top_at_300_°C_per_s": "1.0e+13", "log10_rate_constant_per_s": {"rev-vdW-DF2": [-2.0, 0.6, 2.5], "r²SCAN+rVV10": [-3.5, -0.5, 1.5], "optB88-vdW": [-2.4, 0.3, 2.3], "RPBE": [-1.8, 0.8, 2.7], "range": [1.7, 1.3, 1.2], "range_without_RPBE": [1.5, 1.1, 1.0]}}}, "in_rev-vdW-DF2": {"apart": {"OH*": "O to 1 Al and 2 Co", "H*": "H to 2 Co", "O*": "O to 2 Al and 1 Co"}, "along_the_path": {"before": {"eV_against_the_top_on_the_structures_mesh": -0.77, "parting_O1–H2_Å": 0.98, "bonded": "O to 2 Al and 1 Co"}, "top": {"eV_against_the_top_on_the_structures_mesh": 0.0, "parting_O1–H2_Å": 1.38, "bonded": "O to 2 Al and 1 Co; H to 1 Co"}, "after": {"eV_against_the_top_on_the_structures_mesh": -1.13, "parting_O1–H2_Å": 3.5, "bonded": "O to 2 Al and 1 Co; H to 1 Co"}}, "at_the_top": {"bonds_to_the_slab_Å": {"O1–Al(s)": [1.89, 1.89], "O1–Co(s)": [2.03], "H2–Co(s)": [1.56]}, "bader_charge_e": -1.19, "bader_charges_e": {"O1": -1.36, "H2": 0.17}, "work_function_eV": {"clean": 5.0, "with_it": 4.97}, "d_band_centre_of_the_bonded_atoms_when_clean_eV": -0.72, "largest_move_of_a_slab_atom_Å": 0.1, "wavenumbers_cm-1": "1245i 307 320 442 457 1691", "structure_Å": "O1 0.00 0.00 1.15; H2 1.12 -0.79 1.33; Al(s) -1.33 -0.78 0.06; Al(s) 0.29 1.52 0.06; Co(s) 1.21 -0.86 -0.23"}}, "run_times": ["a search for a fragment's poses with the learned potential PET-MAD (66 atoms): 89 s on 16 vCPUs (AMD EPYC).", "a search for a step's saddles with the learned potential PET-MAD (66 atoms): 878 s on 16 vCPUs (AMD EPYC).", "rev-vdW-DF2 search for a saddle and its ends in our DFT code, with the learned potential PET-MAD choosing the steps (66 atoms): 665 s on 16 vCPUs (AMD EPYC).", "rev-vdW-DF2 relaxation of a slab in our DFT code (64 atoms): 17 s on 16 vCPUs (AMD EPYC).", "rev-vdW-DF2 single point on a slab in our DFT code, with a search for lower electronic states, 3 runs (64 to 66 atoms): 11 to 621 s each on 16 vCPUs (AMD EPYC).", "r²SCAN+rVV10 single point on a slab in our DFT code, with a search for lower electronic states, 2 runs (64 to 66 atoms): 62 to 107 s each on 16 vCPUs (AMD EPYC).", "optB88-vdW single point on a slab in our DFT code, with a search for lower electronic states, 2 runs (64 to 66 atoms): 23 to 34 s each on 16 vCPUs (AMD EPYC).", "RPBE single point on a slab in our DFT code, with a search for lower electronic states, 2 runs (64 to 66 atoms): 15 to 22 s each on 16 vCPUs (AMD EPYC).", "searches for saddles and their ends with a learned potential, and not DFT (66 atoms): 5 s on one shared H100.", "rev-vdW-DF2 force constants of an adsorbate by finite differences in our DFT code (66 atoms): 171 s on 16 vCPUs (AMD EPYC)."]}